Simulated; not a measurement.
{"film": "PtSi", "face": "PtSi(011)", "precursor": "Pt(CH2CHCH2)2", "co_reactants": ["SiHCl3", "H2"], "about": "A calculated cycle of thermal atomic layer deposition (ALD), in growth on one face of the film itself, so it says nothing of nucleation on another material. Its values are calculated, and use a measurement only where they say so. The precursor and the process may never have been tried, and volatility wasn't calculated. * marks an adsorbed species, (g) a gas and (s) a solid. Formulas show which atoms are joined, and no multiple bonds.", "caveat": "In rev-vdW-DF2's tests of this slab with Cl, CO and an adatom, a finer k-mesh than the energies' moved an energy of adsorption by up to 0.02 eV (1.4%), and more held layers by 0.11 eV (9.7%), where the percentages are of those energies' mean size.", "series": ["Thermal ALD on PtSi(011) with SiHCl3 and then H2, in which the metal's precursor changes", "Thermal ALD on PtSi(011) from Pt(CH2CHCH2)2, in which the co-reactant changes", "Thermal ALD from Pt(CH2CHCH2)2 and SiHCl3 and then H2, in which the film or its face changes"], "conditions": "Pt(CH2CHCH2)2 at 10 Pa for 2 s, then SiHCl3 at 100 Pa for 10 s, then H2 at 100 Pa for 10 s, each followed by 5 s in vacuum.", "method": {"slab": "The slab was cut from the crystal at rev-vdW-DF2's lattice (a = 5.657, b = 3.626, c = 5.967 Å), and is 8.2 Å thick, with its lowest 50% of atoms held and Si outermost. In rev-vdW-DF2 it had the lowest surface energy of 37 endings of 9 low-index faces that aren't polar, each in its smallest cell, at chemical potentials midway between those of the film's equilibria with its two neighbouring solids.", "dft": "Plane-wave PAW DFT in our DFT code. Each adsorbed fragment and each step was calculated alone on a slab about 11 to 14 Å wide. Learned potentials proposed poses and paths, and rev-vdW-DF2 gave the structures and the adsorbates' harmonic vibrations. r²SCAN+rVV10, optB88-vdW and RPBE are single points on those. optB88-vdW is close kin to rev-vdW-DF2, so their agreement shows little. RPBE has no dispersion, and can leave a molecule unbound on those structures, which acts as a false barrier to its landing, so its kinetics means little for bulky precursors.", "network": "The steps were listed by rule: the loss of each ligand, the scissions of small fragments, chosen transfers of H and of ligands, and the ways to volatile products. A step outside that list may be faster. A metal complex or silane that any of our cycles doses is taken only in the pose in which it lands, even where a step makes it on the face. Some have a form that is lower by 0.2 to about 2 eV, so such a step can be far too slow. A larger ligand breaks down only by the one or two routes that a rough search with the learned potential PET-MAD found easiest, and takes H in one order. That choice matters: for one Ru precursor, adding other cycles' carbon fragments cut the growth 7 to 600 times, and the precursor's own deposition thousands of times.", "rates": "Harmonic transition-state theory, on the adsorbates' own modes less a saddle's lowest, with those under 50 cm⁻¹ raised to that, and ideal gases with their full entropy. There's no tunnelling, and equivalent paths count once. Diffusion and a molecule's landing in its adsorbed state are assumed to have no barrier. An atom joins or leaves a solid, with no barrier, as a bare adatom. On a flat face a lone one usually lies well above the solid, so the last ligand may leave more easily at a real step or island. A metal atom can also do so with one of the face's O, as at a kink, and in a further run with one halogen. Either can give etching, which may or may not be real. Where DFT's layers of a compound film's own elements, or of Al or Zn, gather into islands, atoms also pass straight between those and the solids, which can speed etching as well as growth, though a step's values are a lone adatom's. Other atoms first have to leave theirs.", "simulation": "Our own mean-field rate equations, with 15 sites a nm² and nothing fitted to measurements, ran from the clean face for up to 100 cycles. Residues can go on building up for thousands, so even a growth that isn't marked as still changing may later fall, or stop. By-products never return, one with a metal, Si or B but no C or H leaves no faster than its vapour pressure in that functional allows (where it isn't also a reactant, and the calculated solids and 100 Pa of O2 can make it up; RPBE's is often many powers of ten above the others', and can give false etching), and the face keeps its structure. In a cycle, residues stay on top and block the face, and a solid that their chemical potentials favour is only noted. The precursor was also run by itself, on the steps that all its cycles on this face share, and once more with its metal's carbides, nitrides, oxides and phosphides free to grow and one atomic layer of the film within reach. Any carbon of its own can also become graphite, with no barrier, in a third such run, and in no other. In those three its own O, and its N except on a nitride, are crowded as its other fragments are. No other solid has a surface of its own, so the model can miss the growth of an oxide that ends a real window. The cycles ended sooner only where they repeated exactly, or were very slow to integrate. Any others are marked as still changing if their deposit varied by over 5% plus 0.005 atoms a nm² in the last 30, unless they swing. A swing's mean can depend on the time steps. The metal and each calculated compound of the film's two elements can grow, with no barrier to nucleation or to mixing, though a bare metal atom reaches a compound only through its pure solid, and one atomic layer of the earlier film can react in each cycle, or in the whole of a reactant's run by itself. Many windows rest on that depth. Pt2Si3 is left out, as it's unstable to PtSi and Si at 300 °C in all four functionals. Si or B that nothing takes up stays adsorbed, so its dose limits itself by assumption. Bare foreign adatoms that are under 1e-20 a site name no solid, unless the face also holds islands of them, or bare carbon chains. A gas whose solids weren't calculated is assumed to have another halide's vapour pressure: PtCl2 takes PtI2's. In rev-vdW-DF2 at 300 °C, 37 pairs of one metal's like chlorides, bromides and iodides, of which at least one was under 100 Pa, differed by a mean 0.8 powers of ten (6% of the free energy of vaporisation), and Mo's and Rh's fluorides by up to 4.", "crowding": "A fragment's binding weakens as in DFT's layers of it, or of one with the same two or more atoms other than H, and steeply beyond the densest, which a small cell can make too sharp for a large ligand. Any other, and NH3, is raised by the layer's spreading pressure times its van der Waals footprint, and if it's volatile by at most its binding. Any attraction in DFT's layers is left out, unless single atoms gather into islands. A gas with a calculated vapour pressure counts as volatile above 1e-4 Pa, a sharp switch that can itself start or stop the growth. Only this cycle's own layers lend their curves, so another cycle on this face may crowd the same fragment differently. A molecule that may lie on top of the layer takes almost no room, so one that evaporates slowly can pile up past a layer. A metal complex's saddle is raised as its reactants are, and any other by the mean of its two sides. There are no hydrogen bonds between unlike species, so NH3 and H2O are hindered too much. In 5678 of our rev-vdW-DF2 calculations of a fragment or a saddle in a layer of another, made after this rule was chosen, the mean rise was 0.52 eV, and 0.80 eV by this rule, whose mean error was 0.50 eV (77% of the rises' mean size). 40% of those layers were of O, CO, Cl or F, and 75% on pure metals. A full layer can jam, since a step's products need their whole size in it, which can give a false lack of growth. Growth can be very sensitive to those sizes: making one residue 7% smaller cut one cycle's a hundredfold, and giving fragments that differ only in H their own sizes, in place of one, moved some onsets by over 200 K, in several functionals alike. The model also assumes that H crowds only H, that bare metal atoms crowd only each other, that a co-reactant's own O, N, halogen, Si, B, Al or Zn species crowd only each other (but for O beside a halide or oxide precursor), and that all the rest crowd each other. In DFT's layers those groups do crowd each other. The assumption stands in for a real layer's defects and for reactions on top of it, so the groups' amounts can add up to more than a real face holds. One further run has a single group. Where a layer was calculated in two cells, and its lone fragment binds more strongly in the wider one than in the narrower, that gain is left out, as is any smaller repulsion."}, "checks_against_measurements": ["This model missed our pass mark against published processes (70% of each outcome right, and temperatures within 50 K, better than guessing their median and 75% in order). So did an earlier version, whose cases guided its changes. It ran at its own doses, on flat faces, and is fitted to no case, but wasn't built blind to any. Growth counted, self-limited or not, at any temperature that the paper tried, unless one foreign solid stayed favoured. The figures are rev-vdW-DF2's. Its new cases are too few for a pass. Of 6 processes that grew the metal, it grew it in 3, but all of those are just old cases with one more dose. In 6 that grew an oxide or a nitride, it grew no metal, but nothing else either. For 7 precursors, its temperatures of decomposition were a mean 219 K from the published ones (42% of the absolute temperature; +162 K with its sign), or 120 K (23%; +40 K) if their carbon can become graphite, against 85 K for guessing their median. Many of the published ones are only upper bounds, and one is disputed. On the old cases, which are no test of the changes, it grew the metal in 19 of the 24 that did (RPBE in 4, and rev-vdW-DF2 in 2 if every adsorbate crowds every other), and wrongly in 3 of the 11 that didn't. It was off by 78 K (16%; +58 K) in 18 lowest reported temperatures of growth, against 47 K for guessing, and by 267 K (50%; +255 K) in 8 of decomposition, or 126 K (24%; +37 K) with graphite, against 86 K. Temperatures outside 50 to 650 °C count as those ends, and without graphite 9 of the 15 precursors didn't decompose below 650 °C. Most of the processes that grew the metal burn the ligands of Ru, Rh or Ir, and none confirms the model's growth from a chloride, or of a silicide or an aluminide.", "Against the tabulated enthalpies of 26 whole reactions of 12 precursors (halides, carbonyls and RuO₄), for each molecule of precursor, the mean absolute error was 1.57 eV (47% of the mean size) in rev-vdW-DF2, 1.59 (47%) in r²SCAN+rVV10, 1.94 (57%) in optB88-vdW and 1.76 (52%) in RPBE. Every one was too far uphill in every method, so the methods' spread doesn't show this error. VASP repeated three of them in all but RPBE, and was a further 0.05 to 0.36 eV uphill (2% to 13% of the error). In rev-vdW-DF2, 93 differences between them of over 0.3 eV (5.1 on average) were 15% off, and 95% had the right sign. So rev-vdW-DF2 missed our pass mark (0.5 eV and 15%). For 3 that burn two precursors' ligands, the mean absolute error was 5.53 eV (8.9% of the mean size) in rev-vdW-DF2, 4.46 (7.1%) in r²SCAN+rVV10, 5.67 (9.1%) in optB88-vdW and 4.88 (7.8%) in RPBE. So rev-vdW-DF2 missed our pass mark (the same).", "Against 15 barriers of small molecules on Ru, Rh, Ir and NiAl, derived from measurements (three are those of functionals that match molecular beams, one of them RPBE), the mean absolute error was 0.41 eV (46% of the mean size) in rev-vdW-DF2, 0.50 (55%) in r²SCAN+rVV10, 0.35 (39%) in optB88-vdW and 0.16 (18%) in RPBE. On average rev-vdW-DF2 put the 7 from the gas 0.56 eV (77%) too low, the 5 splittings on the surface 0.29 eV (31%) too low and the 3 recombinations 0.28 eV (22%) too high. In rev-vdW-DF2, 29 differences between them of over 0.2 eV (0.87 on average) were 58% off, and 86% had the right sign. So rev-vdW-DF2 missed our pass mark (0.2 eV and 25%, with differences under 50% off and 85% right in sign). RPBE met it. Trends between faces are barely tested. No measured case had a halogen, a precursor or a large ligand, or was on Mo or a silicide.", "Against 9 binding energies of H, O and small molecules on Ru, Rh and Ir, derived from measurements, the mean absolute error was 0.33 eV (29% of the mean size) in rev-vdW-DF2, 0.49 (43%) in r²SCAN+rVV10, 0.33 (29%) in optB88-vdW and 0.29 (25%) in RPBE. In rev-vdW-DF2, all of them were too strong. RPBE's error is mostly that of NH₃ and two alkanes, which it binds too weakly or not at all. In rev-vdW-DF2, 7 differences between them of over 0.2 eV (0.61 on average) were 25% off, and 100% had the right sign. So rev-vdW-DF2 missed our pass mark (0.2 eV and 25%, with differences under 50% off and 85% right in sign). Trends between faces are barely tested. No measured case had a halogen, a precursor or a large ligand, or was on Mo or a compound."], "this_network": {"fragments": 56, "steps": {"with a saddle": 76, "with no saddle on their lowest proposed path": 3, "with an estimated top": 1, "dropped, since a fragment of theirs falls apart by itself": 1}, "layers": 13}, "how_steps_are_given": "Each functional's list is the reaction energy and the barrier (electronic, in eV), and log10 of the rate constant per second at 200, 300 and 400 °C. All are for the bare face, and count from reactants that lie apart, so crowding changes them. A rate is the constant times each reactant's coverage, and a landing's is for one site at its dose's pressure. The bonds and the prefactor are rev-vdW-DF2's, and the prefactor goes with the electronic barrier at 300 °C. The lists of fastest steps rank only scissions, chosen transfers and desorption, and not additions or most other reverse steps, which may be faster.", "cycle": {"simulation": "rev-vdW-DF2's at 300 °C", "outcome": "self-limited growth, off the film's composition, with solid C favoured", "its last cycle's balance for each Pt atom, to two figures, without traces but with side reactions, which an endless supply of gas can make huge": "Pt(CH2CHCH2)2(g) + H2(g) → Pt(s) + 2 CH3CHCH2(g)", "route": "One closed route along that cycle's net flows, for one unit of Pt. Others run beside it, so its net reaction needn't be the balance. On balance this route takes up no SiHCl3.", "net": {"reaction": "Pt(CH2CHCH2)2(g) + H2(g) → Pt(s) + 2 CH3CHCH2(g)", "electronic energy, and free energy at 200, 300 and 400 °C with each gas at 1 bar, in eV": {"rev-vdW-DF2": [-1.93, -2.06, -2.12, -2.18], "r²SCAN+rVV10": [-2.04, -2.17, -2.23, -2.29], "optB88-vdW": [-1.96, -2.09, -2.16, -2.21], "RPBE": [-1.71, -1.84, -1.9, -1.96]}, "agreement": "The functionals agree on the sign at 300 °C, where they differ by up to 0.33 eV, or 16% of its mean size.", "by_other_methods": {"about": "Enthalpy at 298 K, partly from measurement. The gases and the solid's free atoms are in each method, in Gaussians, with rev-vdW-DF2's vibrations. The atoms condense by their elements' measured enthalpies of sublimation (CRC Handbook, 2000), and a compound forms from its elements in rev-vdW-DF2. It has no spin–orbit coupling, whose lowering of a heavy atom would put deposition further downhill. No rate or simulation uses it. Against the tabulated enthalpies of 12 reductions of gaseous halides and oxides by H₂, the mean absolute error was 0.46 eV (20% of the mean size) in ωB97M-V, 0.55 (23%) in ωB97M(2) and 0.35 (15%) in CCSD(T). So ωB97M-V missed our pass mark (0.5 eV and 15%). On the 26 reactions by which the slabs' methods were checked, the mean absolute error was 0.72 eV (21% of the mean size) in ωB97M-V, 0.85 (25%) in ωB97M(2) and 0.32 (9.4%) in CCSD(T). On the 3 that burn ligands, the mean absolute error was 1.68 eV (2.7% of the mean size) in ωB97M-V, 1.68 (2.7%) in ωB97M(2) and 0.32 (2.1%) in CCSD(T) (on the 1 that gave a value). No scored case had Rh or Ir.", "enthalpy_at_25_°C_eV": {"CCSD(T)": -1.95, "ωB97M-V": -2.32, "ωB97M(2)": -1.83}}}, "doses": [{"dose": "Pt(CH2CHCH2)2", "sum": "Pt(CH2CHCH2)2(g) → Pt(s) + CH3CHCH2(g) + CH2CHCH*", "steps": [{"step": "Pt(CH2CHCH2)2(g) → Pt(CH2CHCH2)2*", "rev-vdW-DF2": [-3.88, 0.0, 3.7, 3.6, 3.6], "r²SCAN+rVV10": [-4.45, 0.0, 3.7, 3.6, 3.6], "optB88-vdW": [-3.94, 0.0, 3.7, 3.6, 3.6], "RPBE": [-2.41, 0.0, 3.7, 3.6, 3.6]}, {"step": "Pt(CH2CHCH2)2* → Pt(CH2CHCH2)(CH2CHCH)* + H*", "rev-vdW-DF2": [-0.28, 0.97, 3.6, 5.2, 6.3], "r²SCAN+rVV10": [-0.48, 1.0, 3.3, 4.9, 6.0], "optB88-vdW": [-0.22, 1.03, 3.0, 4.6, 5.8], "RPBE": [-0.2, 0.95, 3.9, 5.4, 6.4], "bonds_at_the_saddle": "C–H 1.72 Å", "log10_prefactor": 13.7}, {"step": "Pt(CH2CHCH2)(CH2CHCH)* → Pt(CH2CHCH2)* + CH2CHCH*", "rev-vdW-DF2": [-0.19, 0.36, 9.1, 9.8, 10.2], "r²SCAN+rVV10": [-0.26, 0.44, 8.3, 9.1, 9.7], "optB88-vdW": [-0.2, 0.37, 9.1, 9.8, 10.2], "RPBE": [-0.34, 0.44, 8.3, 9.1, 9.7], "bonds_at_the_saddle": "Pt–C 2.47 Å", "log10_prefactor": 13.0}, {"step": "Pt(CH2CHCH2)* → Pt* + CH2CHCH2*", "rev-vdW-DF2": [0.33, 0.5, 7.4, 8.3, 8.9], "r²SCAN+rVV10": [0.31, 0.51, 7.2, 8.1, 8.7], "optB88-vdW": [0.36, 0.52, 7.2, 8.1, 8.7], "RPBE": [0.4, 0.54, 6.9, 7.9, 8.5], "bonds_at_the_saddle": "Pt–C 2.71 Å", "log10_prefactor": 12.6}, {"step": "CH2CHCH2* + H* → CH3CHCH2*", "note": "Its lowest proposed path had no saddle. Any further barrier is the height of a pose on that path over the lowest one.", "rev-vdW-DF2": [0.04, 1.15, 1.0, 3.2, 4.7], "r²SCAN+rVV10": [0.19, 1.4, -1.7, 1.0, 2.8], "optB88-vdW": [-0.03, 1.09, 1.6, 3.6, 5.1], "RPBE": [-0.14, 0.97, 2.9, 4.8, 6.1], "log10_prefactor": 13.2}, {"step": "CH3CHCH2* → CH3CHCH2(g)", "rev-vdW-DF2": [1.72, 1.72, 0.3, 3.3, 5.4], "r²SCAN+rVV10": [2.05, 2.05, -3.2, 0.4, 3.0], "optB88-vdW": [1.71, 1.71, 0.4, 3.5, 5.6], "RPBE": [1.1, 1.1, 7.0, 8.9, 10.2], "log10_prefactor": 18.5}, {"step": "Pt* → Pt(s)", "reaction_energy_eV": {"rev-vdW-DF2": -0.51, "r²SCAN+rVV10": -0.51, "optB88-vdW": -0.49, "RPBE": -0.42}}]}, {"dose": "H2", "sum": "CH2CHCH* + H2(g) → CH3CHCH2(g)", "steps": [{"step": "H2(g) → H2*", "rev-vdW-DF2": [-0.05, 0.0, 5.8, 5.7, 5.7], "r²SCAN+rVV10": [-0.05, 0.0, 5.8, 5.7, 5.7], "optB88-vdW": [-0.07, 0.0, 5.8, 5.7, 5.7], "RPBE": [0.01, 0.01, 5.8, 5.7, 5.7]}, {"step": "H2* → 2 H*", "rev-vdW-DF2": [-1.23, 0.43, 6.1, 6.7, 7.1], "r²SCAN+rVV10": [-1.59, 0.31, 7.4, 7.8, 8.0], "optB88-vdW": [-1.2, 0.5, 5.3, 6.1, 6.6], "RPBE": [-1.2, 0.5, 5.4, 6.1, 6.6], "bonds_at_the_saddle": "H–H 0.98 Å", "log10_prefactor": 10.5}, {"step": "CH2CHCH* + H* → CH2CHCH2*", "rev-vdW-DF2": [0.36, 1.46, -2.1, 0.5, 2.3], "r²SCAN+rVV10": [0.49, 1.66, -4.3, -1.3, 0.8], "optB88-vdW": [0.44, 1.54, -3.0, -0.3, 1.7], "RPBE": [0.53, 1.58, -3.4, -0.6, 1.4], "bonds_at_the_saddle": "C–H 1.41 Å", "log10_prefactor": 13.3}, {"step": "CH2CHCH2* + H* → CH3CHCH2*", "values": "as above"}, {"step": "CH3CHCH2* → CH3CHCH2(g)", "values": "as above"}]}]}, "competing_reactions": {"fastest_steps_of_each_reactant_and_ligand": {"Pt(CH2CHCH2)2*": [{"step": "Pt(CH2CHCH2)2* → Pt(CH2CHCH2)* + CH2CHCH2*", "rev-vdW-DF2": [-0.12, 0.56, 7.4, 8.4, 9.1], "r²SCAN+rVV10": [-0.24, 0.57, 7.3, 8.3, 9.0], "optB88-vdW": [0.02, 0.51, 7.9, 8.8, 9.5], "RPBE": [0.0, 0.4, 9.1, 9.9, 10.4], "bonds_at_the_saddle": "Pt–C 3.05 Å", "log10_prefactor": 13.3}, {"step": "Pt(CH2CHCH2)2* → Pt(CH2CHCH2)(CH2CHCH)* + H*", "values": "as above"}, {"step": "Pt(CH2CHCH2)2* + H* → Pt(CH2CHCH2)* + CH3CHCH2*", "note": "Its top is the highest of several saddles.", "rev-vdW-DF2": [-0.08, -6.2, -2.9, -0.6], "r²SCAN+rVV10": [-0.05, 2.05, -8.1, -4.5, -1.9], "optB88-vdW": [-0.01, 1.9, -6.5, -3.1, -0.8], "RPBE": [-0.14, 1.94, -6.9, -3.5, -1.0], "bonds_at_the_saddle": "Pt–C 2.31 Å, C–H 1.50 Å", "log10_prefactor": 13.6}, {"step": "Pt(CH2CHCH2)2* → Pt(CH2CHCH2)2(g)", "rev-vdW-DF2": [3.88, 3.88, -22.7, -15.7, -10.8], "r²SCAN+rVV10": [4.45, 4.45, -28.8, -20.7, -15.0], "optB88-vdW": [3.94, 3.94, -23.3, -16.2, -11.2], "RPBE": [2.41, 2.41, -7.1, -2.8, 0.2], "log10_prefactor": 18.4}], "SiHCl3*": [{"step": "SiHCl3* → SiHCl3(g)", "rev-vdW-DF2": [0.37, 0.37, 12.6, 13.0, 13.1], "r²SCAN+rVV10": [0.42, 0.42, 12.1, 12.6, 13.0], "optB88-vdW": [0.49, 0.49, 11.3, 12.0, 12.5], "RPBE": [-0.23, 0.0, 13.0, 13.1, 13.1], "log10_prefactor": 16.3}, {"step": "SiHCl3* → SiCl3* + H*", "rev-vdW-DF2": [-1.34, 0.31, 9.5, 9.9, 10.2], "r²SCAN+rVV10": [-1.62, 0.29, 9.6, 10.0, 10.3], "optB88-vdW": [-1.28, 0.38, 8.7, 9.2, 9.7], "RPBE": [-1.25, 0.34, 9.1, 9.6, 10.0], "bonds_at_the_saddle": "Si–H 1.63 Å", "log10_prefactor": 12.6}, {"step": "SiHCl3* → SiHCl2* + Cl*", "rev-vdW-DF2": [-1.38, 0.47, 7.3, 8.2, 8.8], "r²SCAN+rVV10": [-1.63, 0.49, 7.1, 8.0, 8.7], "optB88-vdW": [-1.32, 0.49, 7.1, 8.1, 8.7], "RPBE": [-1.29, 0.69, 5.0, 6.3, 7.2], "bonds_at_the_saddle": "Si–Cl 2.13 Å", "log10_prefactor": 12.4}], "H2*": [{"step": "H2* → H2(g)", "rev-vdW-DF2": [0.05, 0.05, 11.8, 11.7, 11.6], "r²SCAN+rVV10": [0.05, 0.05, 11.8, 11.8, 11.7], "optB88-vdW": [0.07, 0.07, 11.6, 11.5, 11.5], "RPBE": [-0.01, 0.0, 12.4, 12.3, 12.1], "log10_prefactor": 12.2}, {"step": "H2* → 2 H*", "values": "as above"}], "CH2CHCH2*": [{"step": "CH2CHCH2* → CH2CHCH* + H*", "rev-vdW-DF2": [-0.36, 1.1, 3.0, 4.8, 6.1], "r²SCAN+rVV10": [-0.49, 1.17, 2.3, 4.2, 5.6], "optB88-vdW": [-0.44, 1.1, 3.1, 4.9, 6.1], "RPBE": [-0.53, 1.05, 3.6, 5.3, 6.5], "bonds_at_the_saddle": "C–H 1.41 Å", "log10_prefactor": 14.5}, {"step": "CH2CHCH2* → CH2CH* + CH2*", "rev-vdW-DF2": [0.85, 2.09, -7.3, -3.5, -0.8], "r²SCAN+rVV10": [0.88, 2.06, -6.9, -3.2, -0.5], "optB88-vdW": [0.74, 1.95, -5.8, -2.3, 0.2], "RPBE": [0.71, 1.87, -4.9, -1.5, 0.9], "bonds_at_the_saddle": "C–C 2.19 Å", "log10_prefactor": 14.9}]}, "the_precursor_alone": {"about": "One dose and purge of the precursor on the clean face at 400 °C, in rev-vdW-DF2's simulation.", "gases_given_off_less_taken_up_per_nm2": {"Pt(CH2CHCH2)2(g)": -4.4, "CH3CHCH2(g)": 2.2, "H2(g)": 1.5, "C2H2(g)": 0.0093, "C2H4(g)": 0.0067}, "left_on_each_nm2": {"CH2CHCH*": 5.1, "SiCH2CHCH2*": 1.6, "Pt*": 0.095}, "one_of_its_routes": "PtSi(s) + Pt(CH2CHCH2)2(g) → Pt2Si(s) + CH3CHCH2(g) + CH2CHCH*", "steps": [{"step": "Pt(CH2CHCH2)2(g) → Pt(CH2CHCH2)2*", "values": "as above"}, {"step": "Pt(CH2CHCH2)2* → Pt(CH2CHCH2)* + CH2CHCH2*", "values": "as above"}, {"step": "Pt(CH2CHCH2)* → Pt* + CH2CHCH2*", "values": "as above"}, {"step": "CH2CHCH2* → CH2CHCH* + H*", "values": "as above"}, {"step": "CH2CHCH2* + H* → CH3CHCH2*", "values": "as above"}, {"step": "CH3CHCH2* → CH3CHCH2(g)", "values": "as above"}, {"step": "Pt* → Pt(s)", "values": "as above"}, {"step": "2 PtSi(s) → Pt2Si(s) + Si*", "reaction_energy_eV": {"rev-vdW-DF2": 0.81, "r²SCAN+rVV10": 0.72, "optB88-vdW": 0.77, "RPBE": 0.7}}, {"step": "Pt(s) + Si* → PtSi(s)", "reaction_energy_eV": {"rev-vdW-DF2": -1.54, "r²SCAN+rVV10": -1.6, "optB88-vdW": -1.52, "RPBE": -1.53}}]}, "by_thermodynamics": {"about": "Each reactant's most favourable overall reaction by itself or with the film, whatever its rate, among the calculated solids and this network's gases, by rev-vdW-DF2's free energy at 300 °C.", "Pt(CH2CHCH2)2": {"reaction": "PtSi(s) + Pt(CH2CHCH2)2(g) → Pt2Si(s) + 7/2 C(s) + 5/2 CH4(g)", "electronic energy, and free energy at 200, 300 and 400 °C with each gas at 1 bar, in eV": {"rev-vdW-DF2": [-4.88, -5.68, -5.83, -5.97], "r²SCAN+rVV10": [-5.2, -5.99, -6.15, -6.29], "optB88-vdW": [-4.94, -5.74, -5.89, -6.04], "RPBE": [-4.13, -4.93, -5.08, -5.23]}, "agreement": "The functionals agree on the sign at 300 °C, where they differ by up to 1.07 eV, or 19% of its mean size."}, "SiHCl3": {"reaction": "SiHCl3(g) → 1/4 Si(s) + 3/4 SiCl4(g) + 1/2 H2(g)", "electronic energy, and free energy at 200, 300 and 400 °C with each gas at 1 bar, in eV": {"rev-vdW-DF2": [-0.01, -0.08, -0.09, -0.1], "r²SCAN+rVV10": [0.0, -0.07, -0.08, -0.09], "optB88-vdW": [0.0, -0.06, -0.07, -0.09], "RPBE": [0.08, 0.01, 0.0, -0.01]}, "agreement": "The functionals disagree on the sign at 300 °C, where they differ by up to 0.09 eV."}, "H2": "none"}, "decomposition_in_the_gas": {"method": "Single points in Gaussian bases in our DFT code, on PBE0-D3(BJ) structures, for the single steps that a search with the learned potential OrbMol-v2 found likeliest. Saddles have transition-state theory's rates, and bonds that break without one a ceiling, from rejoining at every collision. The rates are for 10 Pa of the vapour in 100 Pa of N2, and are forward ones alone, so less is lost where the products rejoin. Surfaces, chains and routes of several steps aren't counted, and can be far faster. Against 5 measured rates of silanes' and aluminium alkyls' eliminations at high pressure, the rates were off by a mean factor of 18.1 in ωB97M-V, 19.8 in PBE0-D3(BJ) and 86.0 in r²SCAN-D4. As free-energy barriers, in ωB97M-V, 8 differences between them of over 0.2 eV (0.68 on average) were 29% off, and 100% had the right sign. So ωB97M-V missed our pass mark (tenfold, with differences under 50% off and 85% right in sign). No transition metal's rate was checked, nor the slowing at low pressure. These rates aren't in the simulation.", "Pt(CH2CHCH2)2": {"fastest_at_400_°C": "Pt(CH2CHCH2)2 → PtH(CH2CHCH2) + CH2CCH2", "log10 of a ceiling on the calculated channels' forward rate per second at 200, 300 and 400 °C": {"ωB97M-V": [-9.5, -4.4, -0.8], "PBE0-D3(BJ)": [-10.9, -5.5, -1.8], "r²SCAN-D4": [-9.6, -4.4, -0.8], "ωB97M(2)": [-11.7, -6.2, -2.3], "CCSD(T)": [-9.8, -4.7, -1.0]}}, "SiHCl3": {"fastest_at_400_°C": "SiHCl3 → SiCl2 + HCl", "log10 of the calculated channels' forward rate per second at 200, 300 and 400 °C": {"ωB97M-V": [-18.0, -12.5, -8.6], "PBE0-D3(BJ)": [-16.2, -11.0, -7.4], "r²SCAN-D4": [-15.6, -10.5, -7.0], "ωB97M(2)": [-18.8, -13.1, -9.2], "CCSD(T)": [-18.4, -12.8, -8.9]}}, "H2": {"fastest_at_400_°C": "H2 → 2 H", "log10 of a ceiling on the calculated channels' forward rate per second at 200, 300 and 400 °C": {"ωB97M-V": [-39.8, -31.6, -25.8], "PBE0-D3(BJ)": [-38.0, -30.1, -24.5], "r²SCAN-D4": [-39.4, -31.3, -25.6], "ωB97M(2)": [-39.8, -31.6, -25.8], "CCSD(T)": [-40.2, -31.9, -26.1]}}}}, "simulated_growth": {"about": "Simulated every 25 °C. Growth is the metal's atoms a nm² in the last cycle, and counts from 0.15. It's unlimited, as in chemical vapour deposition, if it's over 30 or if a dose of the precursor by itself still deposits over a quarter as much after 200 to 1,900 s of it, on the shared steps, which lack any traps or routes that this cycle's add. That deposit may then still be changing, by tenfold or more. What one reactant deposits otherwise is named at about that share, and etching is a net loss of the metal. Such rates assume an endless supply of gas. Self-limited growth needn't be saturated, since the cycle may clear the residues that stop a reactant by itself. A window is where growth is self-limited, the metal's share of the deposit is within 9 at.% of the film's, the precursor doesn't go on depositing with its residues, and no foreign solid is named. One is named only if it's favoured at the end of every dose (in unlimited growth, of the precursor's), among the elements and the incomplete set of compounds, nearly all binary, that were calculated. The face also has to hold over one atom a nm² of each of its foreign elements, even if only in whole ligands, so a solid may be favoured within a window too. Of several, the one that gains most for each of its atoms is named, though another may be more stable. All four functionals put every checked deposition from a halide, a carbonyl or RuO4 too far uphill, by about half of its enthalpy's mean size, so a lack of growth, or etching, may be false even where they agree.", "doubt": "Any metal from the precursor by itself grows at this compound face's rates, though it would soon cover the face, so such growth may be false. The precursor's carbon has no sink in the model's main runs, so any that stays shuts the face, and limits the growth by assumption. A lack of deposition by the precursor alone, or a window's upper end, is therefore no sign that it's stable. In the other limit, if its carbon can also become graphite with no barrier, which may be too easy, the precursor alone first goes on depositing at 450 °C in rev-vdW-DF2. Only bare C atoms and chains become graphite, so any other fragments can jam the face, and delay that by over 100 K. At 225 °C in r²SCAN+rVV10, where no growth is given, Pt starts to deposit within 200 more cycles, though perhaps not as the pure film. A functional was run so long at one temperature at most, so growth may start late at others too. Near or below the simulated amounts of Pt*, DFT's layers rebuild the face or react, so their saturation is unsure, and a real face may go on reacting.", "rev-vdW-DF2": {"outcomes": {"50 to 150 °C": "no growth of PtSi", "175 to 250 °C": "self-limited growth, off the film's composition", "275 to 300 °C": "self-limited growth, off the film's composition, with solid C favoured", "325 to 450 °C": "self-limited growth, off the film's composition", "475 to 650 °C": "unlimited growth, off the film's composition, with solid C favoured"}, "°C": [100, 150, 200, 250, 300, 350, 400], "Pt in a cycle": [0, 0, 0.59, 2.6, 4.0, 3.9, 3.6], "Si in a cycle": [0, 0, 0, 0, 0.0065, 0.02, 0.1], "Pt from the precursor alone, with no sink for its carbon": [0, 0, 0, 0, 0, 0, 0.0081], "Pt from the precursor alone, if its residues can form solids, and its carbon graphite, with no barrier": [0, 0, 0, 0, 0, 0, 0.012], "still_changing_in_the_last_cycle": "150 to 175 °C", "C left in broken ligands by its first dose": [19, 20, 21, 22, 20, 20, 20], "at_150_°C_where_the_cycles_give_no_growth": {"left_on_each_nm2": {"H*": 5.1, "Cl*": 5.1, "CH2CHCH*": 5.0, "Pt*": 0.5}, "most_limiting_step": "None was found within a few cycles, but making H2* → 2 H* ten times faster both ways helps later. Over the last 20 of 200 more cycles the mean growth is 0.15 with that haste, and 0.088 without. No other step was followed so long."}}, "r²SCAN+rVV10": {"outcomes": {"50 to 225 °C": "no growth of PtSi", "250 °C": "self-limited growth, off the film's composition", "275 to 425 °C": "self-limited growth, off the film's composition, with solid C favoured", "450 to 500 °C": "self-limited growth, off the film's composition", "525 to 650 °C": "unlimited growth, off the film's composition, with solid C favoured"}, "°C": [100, 150, 200, 250, 300, 350, 400], "Pt in a cycle": [0, 0.0085, 0, 0.35, 1.2, 2.3, 2.5], "Si in a cycle": [0, 0, 0, 0, 0, 0, 0.012], "Pt from the precursor alone, with no sink for its carbon": [0, 0, 0, 0, 0, 0, 0], "Pt from the precursor alone, if its residues can form solids, and its carbon graphite, with no barrier": [0, 0, 0, 0, 0, 0, 0], "still_changing_in_the_last_cycle": "200 °C", "earlier_cycles_that_did_grow_where_the_last_doesn't,_if_ten_or_more": {"225 °C": 19}, "C left in broken ligands by its first dose": [20, 22, 22, 23, 22, 21, 21], "at_225_°C_where_the_cycles_give_no_growth": {"left_on_each_nm2": {"Pt*": 8.2, "H*": 5.1, "Cl*": 5.1, "CH2CHCH*": 4.9}, "Pt in a cycle, as the mean of the last 20 of 200 more": 0.32, "most_limiting_step": "CH2CHCH2* + H* → CH3CHCH2*, in the dose and purge of Pt(CH2CHCH2)2. Its barrier on the bare face is 1.40 eV. Made ten times faster both ways, it raises the growth a few cycles later from 0.00059 to 0.11, the most of 8 tried that pile up no residue. Over the last 20 of 200 more cycles the mean growth is 0.74 with that haste, and 0.32 without."}}, "optB88-vdW": {"outcomes": {"50 to 200 °C": "no growth of PtSi", "225 to 250 °C": "self-limited growth, off the film's composition", "275 to 325 °C": "self-limited growth, off the film's composition, with solid C favoured", "350 to 475 °C": "self-limited growth, off the film's composition", "500 to 650 °C": "unlimited growth, off the film's composition, with solid C favoured"}, "°C": [100, 150, 200, 250, 300, 350, 400], "Pt in a cycle": [0, 0.015, 0, 1.0, 3.0, 3.7, 3.5], "Si in a cycle": [0, 0.0077, 0, 0, 0, 0.014, 0.055], "Pt from the precursor alone, with no sink for its carbon": [0, 0, 0, 0, 0, 0, 0], "Pt from the precursor alone, if its residues can form solids, and its carbon graphite, with no barrier": [0, 0, 0, 0, 0, 0, 0], "still_changing_in_the_last_cycle": "150 °C", "C left in broken ligands by its first dose": [21, 22, 23, 22, 20, 20, 20], "at_200_°C_where_the_cycles_give_no_growth": {"left_on_each_nm2": {"Pt*": 7.1, "Cl*": 5.1, "H*": 5.0, "CH2CHCH*": 5.0}, "most_limiting_step": "None was confirmed. Making Cl* + H* → HCl* ten times faster both ways raises the growth a few cycles later from 0.00021 to 0.00038, the most of 15 tried that pile up no residue, but that gain fades. Over the last 20 of 200 more cycles the mean growth is 0.15 with that haste, and 0.15 without. No other step was followed so long."}}, "RPBE": {"outcomes": {"50 to 200 °C": "no growth of PtSi", "225 to 250 °C": "self-limited growth, off the film's composition", "275 to 350 °C": "self-limited growth, off the film's composition, with solid C favoured", "375 to 500 °C": "self-limited growth, off the film's composition", "525 to 650 °C": "unlimited growth, off the film's composition, with solid C favoured"}, "°C": [100, 150, 200, 250, 300, 350, 400], "Pt in a cycle": [0, 0.015, 0, 0.86, 2.0, 2.9, 2.9], "Si in a cycle": [0, 0.0063, 0, 0, 0.0065, 0.013, 0.036], "Pt from the precursor alone, with no sink for its carbon": [0, 0, 0, 0, 0, 0, 0], "Pt from the precursor alone, if its residues can form solids, and its carbon graphite, with no barrier": [0, 0, 0, 0, 0, 0, 0], "still_changing_in_the_last_cycle": "175 and 225 °C", "C left in broken ligands by its first dose": [22, 23, 21, 19, 15, 15, 15], "at_200_°C_where_the_cycles_give_no_growth": {"left_on_each_nm2": {"H*": 5.0, "CH2CHCH*": 5.0, "Pt*": 4.3, "Cl*": 0.25}, "most_limiting_step": "None was confirmed. Making SiHCl3* → SiCl3* + H* ten times faster both ways raises the growth a few cycles later from 0.0018 to 0.017, the most of 16 tried that pile up no residue, but that gain fades. Over the last 20 of 200 more cycles the mean growth is 0.083 with that haste, and 0.088 without. No other step was followed so long."}}, "rev-vdW-DF2, if every adsorbate crowds every other": {"50 to 300 °C": "no growth of PtSi", "325 to 500 °C": "no growth of PtSi, with solid C favoured", "525 °C": "self-limited growth, off the film's composition, with solid C favoured", "550 to 575 °C": "self-limited growth, off the film's composition", "600 to 650 °C": "unlimited growth, off the film's composition, with solid C favoured"}, "rev-vdW-DF2, if a metal atom can join or leave the film with one halogen, as at a kink": {"50 to 150 °C": "no growth of PtSi", "175 to 250 °C": "self-limited growth, off the film's composition", "275 to 300 °C": "self-limited growth, off the film's composition, with solid C favoured", "325 to 450 °C": "self-limited growth, off the film's composition", "475 to 650 °C": "unlimited growth, off the film's composition, with solid C favoured"}}, "one_simulated_cycle": {"about": "Cycle 69 of rev-vdW-DF2's simulation at 300 °C, on each nm². Only the largest amounts are given.", "doses": [{"dose": "Pt(CH2CHCH2)2", "gases_given_off_less_taken_up": {"Pt(CH2CHCH2)2(g)": -4.0, "CH3CHCH2(g)": 3.5, "H2(g)": 0.96}, "left_after_its_purge": {"Pt*": 13, "Cl*": 5.1, "CH2CHCH*": 5.0, "H*": 1.7}, "change_in_solids": {"Pt(s)": 4.0}}, {"dose": "SiHCl3", "gases_given_off_less_taken_up": {"H2(g)": 0.37, "CH3CHCH2(g)": 0.039, "HCl(g)": 0.0081, "SiHCl3(g)": -0.0065}, "left_after_its_purge": {"Pt*": 13, "Cl*": 5.1, "CH2CHCH*": 5.0, "H*": 0.89}, "change_in_solids": {}}, {"dose": "H2", "gases_given_off_less_taken_up": {"H2(g)": -5.3, "CH3CHCH2(g)": 4.5, "HCl(g)": 0.011}, "left_after_its_purge": {"Pt*": 13, "Cl*": 5.1, "H*": 2.5, "CH2CHCH*": 0.46}, "change_in_solids": {}}]}, "simulated_window_up_to_400_°C": {"rev-vdW-DF2": "none", "r²SCAN+rVV10": "none", "optB88-vdW": "none", "RPBE": "none", "agreement": "No functional has one.", "rev-vdW-DF2, if every adsorbate crowds every other": "none", "rev-vdW-DF2, if a metal atom can join or leave the film with one halogen, as at a kink": "none", "self-limited growth, without the window's other conditions": {"rev-vdW-DF2": "175 to 400 °C", "r²SCAN+rVV10": "250 to 400 °C", "optB88-vdW": "225 to 400 °C", "RPBE": "225 to 400 °C"}}}